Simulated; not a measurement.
{"formula": "Al2SiO", "space_group": "I-42d", "property": "band gap", "method": {"name": "HSE06, without phonons or spin–orbit coupling", "program": "dft", "known_error": "In our tests HSE06 closed several narrow gaps, of up to 0.3 eV, and an optical one of 0.75 eV. A zero can also be false where the real crystal has a lower symmetry."}, "notes": ["The calculation keeps the crystal's symmetry, so it could miss a gap that needs orbitals or charges to order, or atoms to pair."], "caution": "The crystal's structure or ground state is in some doubt; see the notes after the results.", "values": {"band_gap_eV": 0.0}, "structure": {"cell": {"a": 4.881, "c": 10.397}, "sites": [["Al", "8d", 0.3343, 0.25, 0.125], ["Si", "4a", 0, 0, 0], ["O", "4b", 0, 0, 0.5]], "relaxed_in": "r²SCAN", "starting_structure": "a guess, made by putting other elements into a known structure and scaling its cell"}, "ground_state": {"method": "r²SCAN", "program": "dft", "energy_above_hull_meV_per_atom": 430, "band_gap_eV": 0.0, "magnetic_order": "none"}, "notes_on_the_results": {"notes": ["The valence and conduction bands overlap, by at least 0.19 eV.", "The remaining notes are on the crystal's structure and ground state.", "The crystal's relaxation moved far from the starting structure.", "The ground state's bands, in r²SCAN, touch or overlap only slightly, and that functional can close a real gap."]}, "run_times": {"this_property": ["HSE06 single point with band energies (8 atoms, 147 k-points, bands at 1 k-point): 15 s on 16 vCPUs (AMD EPYC)."]}}